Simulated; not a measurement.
{"formula": "Nb6MnRu5", "space_group": "Immm", "property": "electric field gradients and quadrupole couplings", "method": {"name": "r²SCAN", "program": "dft", "known_error": "In our tests on 74 crystals, none a known magnet or with a U, 83 quadrupole couplings lay typically 10% from the measured ones, but small ones can be far off, and in four salts with nearly degenerate d orbitals Fe's Mössbauer splittings were mostly 1.6 to 3 times too large."}, "notes": ["The gradients are for atoms at rest. Vzz is the tensor's principal value of largest size. A coupling is the size of eQVzz/h, for the isotope's tabulated quadrupole moment Q (Stone, IAEA, INDC(NDS)-0833, 2021). A site's number counts its element's sites in the structure's order.", "The gradients are those of the magnetic state, whose order, uneven filling of the orbitals or slight distortion can give a site a gradient or an asymmetry that the structure's symmetry forbids. Where it makes a site's atoms differ, the largest is given. An NQR line leaves out the hyperfine field of that order, which would split it.", "The remaining notes are on the crystal's structure and ground state.", "r²SCAN can give a metal moments that are too large, or that the real one lacks, and can choose the wrong order."], "caution": "Some of these results are doubtful; see the notes after them.", "structure": {"cell": {"a": 4.448, "b": 6.249, "c": 13.509}, "sites": [["Nb", "4g", 0, 0.2407, 0], ["Nb", "8l", 0, 0.2559, 0.3381], ["Mn", "2b", 0, 0.5, 0.5], ["Ru", "2c", 0.5, 0.5, 0], ["Ru", "4i", 0, 0, 0.1759], ["Ru", "4j", 0.5, 0, 0.3335]], "relaxed_in": "r²SCAN", "starting_structure": "a calculated one from the Alexandria database"}, "values": {"sites": {"Nb1": {"Vzz_1e21_V_per_m2": 1.0, "asymmetry": 0.61, "Vzz_axis": "along b", "isotope": "93Nb", "quadrupole_coupling_size_MHz": 7.76, "highest_NQR_line_MHz": 1.25}, "Nb2": {"Vzz_1e21_V_per_m2": -0.54, "asymmetry": 0.35, "Vzz_axis": "along b", "isotope": "93Nb", "quadrupole_coupling_size_MHz": 4.16, "highest_NQR_line_MHz": 0.687}, "Mn": {"Vzz_1e21_V_per_m2": -0.6, "asymmetry": 0.27, "isotope": "55Mn", "quadrupole_coupling_size_MHz": 4.76, "highest_NQR_line_MHz": 1.41}, "Ru1": {"Vzz_1e21_V_per_m2": -3.76, "asymmetry": 0.2, "isotope": "101Ru", "quadrupole_coupling_size_MHz": 41.8, "highest_NQR_line_MHz": 12.4}, "Ru2": {"Vzz_1e21_V_per_m2": 2.53, "asymmetry": 0.94, "isotope": "101Ru", "quadrupole_coupling_size_MHz": 28.1, "highest_NQR_line_MHz": 7.5}, "Ru3": {"Vzz_1e21_V_per_m2": -0.47, "asymmetry": 0.6, "isotope": "101Ru", "quadrupole_coupling_size_MHz": 5.18, "highest_NQR_line_MHz": 1.47}}}, "ground_state": {"method": "r²SCAN", "program": "dft", "energy_above_hull_meV_per_atom": 93, "magnetic_order": "antiferromagnetic"}, "notes_on_the_results": {"notes": ["At Nb1, a coarser mesh of k-points changes the gradient by 9%.", "At Nb2, a coarser mesh of k-points changes the gradient by 15%.", "By Löwdin's projections, Nb1's d orbitals hold 4.22 electrons, and dxy + dx²−y² − (dxz + dyz)/2 − dz² is +0.02, with z along the axis of Vzz; Nb2's d orbitals hold 4.17 electrons, and dxy + dx²−y² − (dxz + dyz)/2 − dz² is −0.03, with z along the axis of Vzz. These counts move charge from anions to cations, so they compare only between sites with like neighbours, and to about 0.03 electron. A positive imbalance makes Vzz more positive, but uneven p orbitals, which aren't counted, often outweigh it.", "At Mn, Ru1, Ru2 and Ru3, a coarser mesh of k-points may change the gradient by up to a quarter, or by 0.04 × 10²¹ V/m² where it is small.", "Where the asymmetry is near 1, Vzz's sign and axis say little."]}, "run_times": {"this_property": ["r²SCAN single point with electric field gradients, 2 runs (24 atoms, spin-polarised): 44 s (252 k-points) and 72 s (504 k-points) on 16 vCPUs (AMD EPYC).", "r²SCAN single point (24 atoms, 240 k-points, spin-polarised): 2.7 min on 16 vCPUs (Intel Xeon).", "Together these used 75 vCPU-minutes."]}}